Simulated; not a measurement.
{"formula": "La6NiCl11", "space_group": "C2/m", "property": "refractive index and optical absorption", "method": {"name": "r²SCAN+rVV10 by independent particles, moved to HSE06's gap, without excitons, local fields, phonons or spin–orbit coupling", "program": "dft", "known_error": "Our tests don't cover a spectrum that fails its checks."}, "notes": ["Coordinates of k are in the reciprocal axes of the conventional cell.", "The remaining notes are on the crystal's structure and ground state.", "r²SCAN+rVV10 can choose the wrong magnetic order, or give one to a crystal that really has none."], "caution": "Some of these results are doubtful; see the notes after them.", "values": {"refractive_index_at_589_nm": null, "onset_of_direct_absorption_at_1_per_μm_eV": null}, "structure": {"cell": {"a": 10.415, "b": 12.861, "c": 7.408, "beta": 96.29}, "sites": [["La", "4i", 0.1845, 0, 0.2272], ["La", "8j", 0.1477, 0.155, 0.7617], ["Ni", "2a", 0, 0, 0], ["Cl", "2c", 0, 0, 0.5], ["Cl", "4i", 0.3163, 0, 0.6162], ["Cl", "8j", 0.1202, 0.2182, 0.3591], ["Cl", "8j", 0.1499, 0.3572, 0.9385]], "relaxed_in": "r²SCAN+rVV10", "starting_structure": "a guess, made by putting other elements into another crystal's structure, and relaxing or resizing it with learned potentials"}, "ground_state": {"method": "r²SCAN+rVV10", "program": "dft", "energy_above_hull_meV_per_atom": 0, "magnetic_order": "ferromagnetic", "kind_of_order_is_decided_in_this_method": false}, "notes_on_the_results": {"notes": ["The unshifted direct gap is under 0.15 eV. The dipoles grow as one over that gap, and a shift doesn't shrink them, so the absorption near the edge can be far too high. So none of the figures in these notes is given as a value.", "Optical spectrum by independent particles, in the DFT code with r²SCAN+rVV10, without excitons, local fields, phonons or spin–orbit coupling. Every transition is moved up by 0.37 eV, which makes the least direct gap 0.47 eV, as in HSE06. The band gap in HSE06 is 0.41 eV, and without phonons nothing is absorbed between the two.", "The transition across r²SCAN+rVV10's least direct gap, at a point near k = (0.56, 0, −0.03), is weak: its Kane energy 2|p|²/m is 0.17 eV, as a mean over polarisations. No transition at that point up to 3.0 eV higher has a mean Kane energy of 1 eV. But absorption is strong just above that gap, from transitions at other k-points, so this one doesn't describe the edge, which is given no Kane energy.", "Averaged over polarisations, absorption reaches 1 per μm (10⁴ cm⁻¹) at 0.47 eV, which is 0.07 eV above the band gap of 0.41 eV, and 10 per μm at 0.49 eV. At 589 nm (2.10 eV) it is 24 per μm.", "Some polarisation reaches 1 per μm at 0.47 eV, and at 0.64 eV all of them do, a spread of 0.17 eV. The first polarisation lies at 12° from c and the last along b, 90° apart.", "Up to 7 eV, the mean ε₂, smoothed by 0.1 eV, has peaks of 13 at 0.5 eV, 5.7 at 1.9 eV, 3.4 at 3.8 eV and 3.1 at 4.5 eV.", "With the ions held, the mean permittivity is 11.28 in the static limit, for a long-wave index of 3.36 and a birefringence of 1.757. At 589 nm the mean refractive index is 1.94 (1.26 at 28° from c, 2.03 at 22° from a and 2.41 along b), with a birefringence of 1.155. That photon's energy lies above the direct gap, so the index there is the real part of a complex one, and can change fast with the wavelength. The mean index doesn't rise from 656 nm to 486, where it is 2.74 and 1.96, so it has no Abbe number.", "Sunlight (AM1.5G) offers 66.9 mA/cm² above the band gap of 0.41 eV, of which a film 500 nm thick on a mirror, with no reflection at its front, absorbs 65.9 by direct transitions. With only the radiative loss of a perfect absorber with that gap, the film's efficiency would be 9.7%.", "The shift exceeds the gap that it corrects, so the strength of the absorption near the edge is uncertain. In a magnet one shift for all transitions is crude, and those within an ion's own shell, which colour many such crystals, are missing. r²SCAN+rVV10 misplaces the f levels of La, so the transitions from or to them are unreliable.", "The remaining notes are on the crystal's structure and ground state.", "The magnetic order is undecided, since the lowest states are too close to rank with confidence. The spins lie 7.4 Å or more apart and hardly couple, so they would be paramagnetic at all but the lowest temperatures.", "In r²SCAN+rVV10, a gap as narrow as this crystal's is often half the real one, or less."]}, "run_times": {"this_property": ["HSE06 single point with band energies, 3 runs (18 atoms, 16 k-points, spin-polarised): from 55 s (bands at 4 k-points) to 3.1 min (bands at 10 k-points) on 16 vCPUs, summing to 6.2 min.", "PBEsol+U single point (18 atoms, 8 k-points, spin-polarised): 15 s on 4 vCPUs (Intel Xeon).", "HSE06 single point (18 atoms, 16 k-points, spin-polarised): 85 s on 16 vCPUs (Intel Xeon).", "r²SCAN+rVV10 single point with independent-particle optics (18 atoms, 192 k-points, 96-point k-mesh for the optics, 246 bands, k·p interpolation between the k-points, spin-polarised): 2.1 min on 16 vCPUs (AMD EPYC).", "r²SCAN+rVV10 single point with independent-particle optics (18 atoms, 192 k-points, 1 k-point for the optics, 101 empty bands, spin-polarised): 95 s on 16 vCPUs (AMD EPYC).", "Together these used 3.0 vCPU-hours."]}}